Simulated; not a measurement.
{"material": "amorphous SiO₂/largely crystalline HfO₂ with an oxide layer of 50% Sm and 50% Te", "family": "dipole layers between amorphous silica and largely crystalline hafnia", "design": {"dopant": "Sm", "codopant": "Te", "share": 50}, "added_cations_1e14_per_cm2": {"Sm": 3.63, "Te": 3.63}, "method": "Learned potentials made this structure. NEP89 quenched the two films, and PET-MAD relaxed them, and then, with every mass set to 25 u, melted the middle of the stack at 5000 K, held it at 3200 K for 4.5 ps, cooled it to 1400 K in 9 ps and then to 100 K, and relaxed it. r²SCAN in our DFT code at 500 eV (PAW, Γ point, dipole correction) then relaxed it for up to 12 steps, towards 0.12 eV/Å. Atoms tagged 0 stayed where the potentials put them, and those tagged 2 moved as one body. The undoped stacks' and crystalline oxides' values were calculated beforehand in our DFT code, with the same PAW files. A threshold shift is the vacuum step of a blank, which is the same stack with a layer of HfO₂, less this stack's. The learned potential is poor for open 4f shells, so it melted Y in place of Sm, and only the DFT relaxation tells the two apart. There Sm is trivalent, with its 4f electrons held in the core, so their levels are left out of the gap.", "check_against_measurements": "This method missed its check: for six elements, differences between mean shifts were 0.32 V off, where 0.25 was allowed and predicting no change gives 0.44. That supports a large change's direction, and not its size. The other quantities are unchecked. No measured shift was compared for Sm. No measured shift was compared for Te.", "limits": "There is no silicon channel, gate metal or fixed charge, and the layer was put at the interface by hand. The potentials have no explicit long-range electrostatics. PET-MAD's energies favour large dipoles more than r²SCAN's do, so it probably exaggerates differences between layers. The slab's free faces can set its gap. The melt's height is fixed by an assumed volume for each oxide, which the added thickness mostly repeats.", "note": "This is one small glass. Its step scatters from glass to glass by 0.6 to 1.2 V, depending on the layer, so only the mean of many is a prediction. A state's shares are as our DFT code divides it among the atoms, and another division would give other shares.", "caution": "Some of these results are doubtful; see the notes after them.", "zero_of_the_shifts": "The blank only adds HfO₂ to HfO₂, which should shift nothing, yet its vacuum step lies 0.26 ± 0.05 V from that of the stack with no layer, for an unknown cause. So the zero of these shifts is unsure by about that much, and those from the blank were mostly more negative than the measured ones.", "threshold_shift_of_all_cells_V": {"mean": -0.492, "standard_error": 0.078, "cells": 128, "mean_from_the_stack_with_no_layer": -0.228}, "r2SCAN": {"vacuum_step_hafnia_less_silica_eV": -0.163, "slab_gap_eV": 3.887, "highest_filled_state_shares": {"O": 0.81, "Si": 0.0, "Hf": 0.03, "Sm": 0.01, "Te": 0.15}, "lowest_empty_state_shares": {"O": 0.46, "Si": 0.01, "Hf": 0.04, "Sm": 0.04, "Te": 0.45}, "threshold_shift_V": -1.176, "largest_force_left_eV_per_angstrom": 0.106, "dopants": {"Sm": {"effective_coordination_number": 5.65, "oxygen_bond_angstrom": 2.328, "share_of_its_oxygens_on_Si": 0.25, "share_of_its_oxygens_on_Hf": 0.55}, "Te": {"effective_coordination_number": 3.16, "oxygen_bond_angstrom": 1.909, "share_of_its_oxygens_on_Si": 0.15, "share_of_its_oxygens_on_Hf": 0.46}}, "Si_O_Si_bridges": 46, "oxygens_on_one_Si": 5, "O_O_bonds": 0}, "structure_from_the_learned_potentials": {"cell_angstrom": [10.5, 10.5, 30.0], "elements": "O Si O O O O Si O O O Si O O O Si O O Si O Si O Si O O O Si O Si Si O Si Si O O O O Si O O O O O Si O O O O O Si Si Si Si O O O O O O O O Si O O Si Si Si O O Si O Si O Hf O O O Hf Hf Hf O O O Hf Hf O O O Hf Hf O O Hf O O O O Hf O O Hf Hf Hf O O O O O O Hf O Hf O O O O O Hf O Hf Hf O Hf O Hf O O O O O O Hf O Hf O O O O O Hf Hf O O O O O Sm Sm Te O O O O O O O Te Sm Sm O O Te O O O Te O", "tags": "1010111101100101101110101000101111011100001000010010101001000001011011002222222111221221121211111221122211222111212121212121212122112212121112111111111111111111111111", "positions_angstrom": [[5.959, 2.456, 12.197], [9.276, 6.598, 8.903], [1.626, 10.238, 10.492], [2.996, 5.014, 5.186], [8.009, 10.281, 13.701], [8.478, 7.962, 12.402], [0.324, 5.463, 12.337], [9.628, 0.472, 9.689], [1.563, 6.036, 6.917], [8.67, 6.34, 10.375], [0.208, 0.504, 10.887], [9.256, 2.443, 7.471], [2.486, 1.594, 8.91], [8.212, 2.451, 13.629], [8.118, 1.306, 7.36], [7.578, 10.169, 11.063], [4.154, 5.216, 12.353], [5.619, 5.34, 8.457], [4.01, 0.982, 11.044], [3.007, 0.481, 9.93], [10.126, 0.862, 14.812], [3.418, 9.474, 7.44], [6.422, 7.539, 19.148], [8.483, 7.932, 8.385], [3.442, 2.746, 12.914], [4.455, 5.193, 5.889], [5.246, 6.572, 5.527], [1.819, 4.564, 6.254], [7.506, 3.01, 12.252], [4.248, 5.209, 7.547], [4.571, 1.688, 12.429], [0.947, 3.464, 10.352], [7.779, 1.328, 15.955], [10.451, 4.471, 11.09], [0.328, 7.123, 8.85], [4.22, 7.43, 10.991], [8.454, 9.531, 12.31], [2.463, 3.919, 10.751], [0.644, 3.569, 8.758], [4.739, 2.2, 7.603], [10.146, 8.079, 6.475], [4.772, 8.794, 6.864], [8.113, 6.245, 11.965], [6.522, 4.073, 7.938], [7.016, 1.912, 6.326], [3.622, 9.763, 9.043], [6.17, 6.789, 7.985], [8.258, 2.228, 11.029], [5.922, 2.996, 6.847], [5.887, 7.631, 6.612], [8.097, 0.905, 10.143], [8.675, 8.676, 6.959], [10.054, 10.124, 12.094], [8.685, 10.321, 7.008], [0.725, 2.009, 11.079], [0.257, 4.085, 6.15], [2.465, 3.141, 6.775], [9.412, 5.803, 13.031], [2.119, 8.528, 7.293], [7.323, 1.287, 8.774], [10.026, 3.853, 7.604], [3.101, 0.407, 6.707], [5.366, 3.873, 5.587], [5.106, 6.153, 11.379], [0.922, 7.451, 7.356], [8.581, 1.119, 14.492], [7.601, 4.561, 12.014], [9.201, 5.213, 8.004], [2.923, 4.17, 12.32], [5.393, 5.263, 10.026], [3.167, 1.871, 7.455], [7.318, 8.254, 6.121], [9.629, 2.407, 23.284], [8.274, 9.41, 24.745], [3.023, 5.906, 24.755], [8.273, 5.906, 24.746], [9.641, 5.905, 23.278], [6.972, 4.154, 24.384], [9.641, 9.408, 23.276], [0.356, 5.488, 17.217], [4.114, 2.472, 21.13], [9.312, 9.314, 21.079], [1.727, 7.656, 24.385], [6.978, 7.657, 24.376], [1.559, 5.921, 20.901], [8.215, 0.67, 22.794], [5.824, 2.409, 24.813], [5.274, 2.529, 19.302], [7.952, 7.666, 20.66], [2.965, 4.149, 22.804], [1.455, 0.981, 19.028], [1.719, 0.658, 24.392], [4.057, 0.78, 19.269], [1.399, 9.666, 17.195], [9.368, 6.076, 21.019], [6.821, 5.896, 21.03], [5.243, 9.279, 19.333], [0.571, 2.407, 24.814], [5.494, 4.154, 23.0], [5.355, 5.841, 19.625], [0.034, 2.464, 19.454], [4.389, 5.907, 23.282], [0.245, 4.154, 23.001], [5.833, 5.912, 24.804], [1.637, 9.437, 20.737], [9.282, 4.212, 19.262], [2.978, 7.659, 22.8], [5.493, 0.661, 23.0], [4.377, 2.408, 23.291], [1.523, 2.415, 21.057], [2.676, 8.176, 17.363], [1.314, 4.097, 19.223], [5.834, 9.405, 24.806], [6.804, 9.479, 20.704], [5.504, 7.658, 22.988], [9.291, 2.428, 21.168], [6.972, 0.66, 24.383], [6.521, 4.254, 19.099], [4.388, 9.408, 23.284], [2.66, 0.747, 20.726], [3.015, 2.41, 24.773], [2.624, 7.644, 20.704], [8.216, 4.148, 22.796], [7.917, 4.125, 20.667], [0.582, 5.91, 24.808], [5.105, 2.05, 17.194], [3.023, 9.41, 24.756], [6.538, 0.407, 18.55], [0.245, 0.661, 23.001], [2.964, 0.67, 22.805], [2.671, 4.119, 20.728], [4.089, 5.921, 21.185], [1.72, 4.154, 24.391], [8.266, 2.409, 24.764], [4.186, 9.47, 17.482], [0.256, 7.657, 22.991], [9.286, 0.763, 19.177], [8.229, 7.659, 22.791], [8.026, 0.609, 20.678], [0.185, 5.767, 19.319], [4.145, 9.28, 21.048], [0.581, 9.404, 24.807], [9.778, 8.326, 16.059], [9.105, 7.638, 18.765], [2.614, 7.976, 15.426], [0.143, 9.541, 19.115], [2.821, 1.14, 17.229], [3.851, 9.416, 14.284], [1.57, 4.66, 13.126], [2.438, 9.236, 13.043], [4.04, 4.187, 19.199], [6.809, 2.268, 20.615], [1.348, 7.531, 18.906], [3.903, 7.444, 19.052], [4.799, 0.468, 13.461], [8.354, 7.524, 16.908], [2.304, 8.132, 11.097], [0.751, 9.551, 14.959], [6.477, 6.659, 12.052], [0.989, 6.816, 11.827], [6.207, 0.498, 16.646], [10.297, 2.578, 17.396], [2.278, 3.161, 16.521], [2.791, 0.201, 15.195], [0.549, 3.832, 16.225], [7.174, 8.95, 16.839]]}, "structure_after_r2SCAN": {"cell_angstrom": [10.5, 10.5, 30.0], "elements": "O Si O O O O Si O O O Si O O O Si O O Si O Si O Si O O O Si O Si Si O Si Si O O O O Si O O O O O Si O O O O O Si Si Si Si O O O O O O O O Si O O Si Si Si O O Si O Si O Hf O O O Hf Hf Hf O O O Hf Hf O O O Hf Hf O O Hf O O O O Hf O O Hf Hf Hf O O O O O O Hf O Hf O O O O O Hf O Hf Hf O Hf O Hf O O O O O O Hf O Hf O O O O O Hf Hf O O O O O Sm Sm Te O O O O O O O Te Sm Sm O O Te O O O Te O", "tags": "1010111101100101101110101000101111011100001000010010101001000001011011002222222111221221121211111221122211222111212121212121212122112212121112111111111111111111111111", "positions_angstrom": [[5.945, 2.502, 12.128], [9.276, 6.598, 8.903], [1.6, 10.27, 10.432], [2.996, 5.014, 5.186], [8.002, 10.292, 13.626], [8.478, 7.962, 12.387], [0.332, 5.506, 12.358], [9.629, 0.476, 9.66], [1.563, 6.036, 6.917], [8.677, 6.361, 10.368], [0.207, 0.527, 10.859], [9.256, 2.443, 7.471], [2.486, 1.594, 8.91], [8.159, 2.476, 13.614], [8.118, 1.306, 7.36], [7.567, 10.14, 10.998], [4.158, 5.22, 12.339], [5.619, 5.34, 8.457], [4.018, 1.038, 11.0], [3.007, 0.488, 9.934], [10.091, 0.907, 14.72], [3.418, 9.474, 7.44], [6.044, 7.601, 18.795], [8.483, 7.932, 8.385], [3.452, 2.746, 12.918], [4.455, 5.193, 5.889], [5.246, 6.572, 5.527], [1.819, 4.564, 6.254], [7.495, 3.014, 12.224], [4.248, 5.209, 7.547], [4.584, 1.695, 12.403], [0.95, 3.49, 10.355], [7.657, 1.254, 15.862], [10.502, 4.572, 11.05], [0.328, 7.123, 8.85], [4.25, 7.347, 10.814], [8.423, 9.527, 12.257], [2.478, 3.917, 10.743], [0.644, 3.569, 8.758], [4.739, 2.2, 7.603], [10.146, 8.079, 6.475], [4.772, 8.794, 6.864], [8.109, 6.23, 11.953], [6.522, 4.073, 7.938], [7.016, 1.912, 6.326], [3.622, 9.763, 9.043], [6.17, 6.789, 7.985], [8.273, 2.203, 11.033], [5.922, 2.996, 6.847], [5.887, 7.631, 6.612], [8.102, 0.901, 10.13], [8.675, 8.676, 6.959], [10.048, 10.113, 12.052], [8.685, 10.321, 7.008], [0.681, 2.044, 11.084], [0.257, 4.085, 6.15], [2.465, 3.141, 6.775], [9.393, 5.793, 13.034], [2.119, 8.528, 7.293], [7.323, 1.287, 8.774], [10.026, 3.853, 7.604], [3.101, 0.407, 6.707], [5.366, 3.873, 5.587], [5.121, 6.12, 11.347], [0.922, 7.451, 7.356], [8.534, 1.131, 14.464], [7.63, 4.555, 11.951], [9.201, 5.213, 8.004], [2.934, 4.164, 12.321], [5.445, 5.194, 10.025], [3.167, 1.871, 7.455], [7.318, 8.254, 6.121], [9.17, 2.458, 22.897], [7.815, 9.462, 24.358], [2.564, 5.958, 24.368], [7.814, 5.958, 24.359], [9.182, 5.957, 22.891], [6.513, 4.205, 23.997], [9.182, 9.459, 22.889], [-0.104, 5.561, 16.817], [3.681, 2.529, 20.733], [8.874, 9.355, 20.653], [1.268, 7.708, 23.998], [6.519, 7.708, 23.989], [1.114, 5.986, 20.529], [7.756, 0.722, 22.407], [5.365, 2.46, 24.426], [4.87, 2.618, 18.941], [7.541, 7.711, 20.29], [2.506, 4.2, 22.416], [1.083, 1.067, 18.588], [1.26, 0.71, 24.005], [3.708, 0.803, 18.888], [1.243, 9.696, 16.756], [8.93, 6.098, 20.654], [6.39, 5.94, 20.683], [4.851, 9.325, 19.028], [0.112, 2.458, 24.427], [5.035, 4.206, 22.613], [4.964, 5.91, 19.279], [-0.364, 2.525, 19.072], [3.93, 5.958, 22.895], [-0.214, 4.206, 22.614], [5.374, 5.963, 24.417], [1.198, 9.489, 20.257], [8.879, 4.259, 18.881], [2.518, 7.71, 22.413], [5.034, 0.712, 22.613], [3.918, 2.46, 22.904], [1.099, 2.46, 20.658], [2.429, 8.171, 16.993], [0.914, 4.172, 18.824], [5.375, 9.457, 24.419], [6.358, 9.51, 20.429], [5.045, 7.71, 22.601], [8.861, 2.48, 20.785], [6.513, 0.711, 23.996], [6.122, 4.322, 18.733], [3.929, 9.46, 22.897], [2.243, 0.784, 20.312], [2.556, 2.461, 24.386], [2.181, 7.703, 20.322], [7.757, 4.199, 22.409], [7.516, 4.176, 20.284], [0.123, 5.962, 24.422], [4.92, 2.016, 16.875], [2.564, 9.461, 24.369], [6.282, 0.234, 18.217], [-0.214, 0.712, 22.614], [2.505, 0.722, 22.418], [2.247, 4.182, 20.338], [3.648, 5.961, 20.8], [1.261, 4.205, 24.004], [7.806, 2.46, 24.376], [3.965, 9.438, 17.074], [-0.203, 7.709, 22.604], [8.889, 0.862, 18.795], [7.77, 7.71, 22.404], [7.618, 0.631, 20.282], [-0.235, 5.828, 18.941], [3.679, 9.354, 20.704], [0.122, 9.456, 24.42], [9.627, 8.409, 15.928], [8.714, 7.531, 18.377], [2.448, 7.933, 15.043], [-0.272, 9.584, 18.511], [2.5, 1.231, 16.767], [3.789, 9.348, 14.03], [1.572, 4.664, 13.1], [2.584, 9.203, 12.611], [3.634, 4.249, 18.809], [6.396, 2.297, 20.2], [1.012, 7.526, 18.463], [3.54, 7.522, 18.733], [4.854, 0.452, 13.376], [8.139, 7.46, 16.471], [2.246, 7.99, 10.745], [0.574, 9.416, 14.444], [6.473, 6.635, 12.061], [0.952, 6.918, 11.975], [5.998, 0.445, 16.349], [9.932, 2.676, 17.008], [1.91, 3.343, 16.133], [2.622, 0.148, 14.733], [0.16, 3.918, 15.845], [6.948, 8.851, 16.346]]}, "notes_on_the_results": {"known_limit": "Where our DFT code holds a lanthanide's 4f shell in the core, it uses pslibrary's PAW files with an added f projector. That projector was set by agreement with VASP, so a repeat in VASP isn't wholly independent. "}, "run_times": ["melt and quench of 2 cells with the learned potential PET-MAD, 64 runs (166 atoms): 2,149 to 7,914 s each on 4 vCPUs (AMD EPYC, Intel Xeon).", "r²SCAN relaxation in our DFT code, 128 runs (166 atoms): 129 to 959 s each on 16 vCPUs (AMD EPYC, Intel Xeon).", "HSE06 single point in our DFT code, 4 runs (166 atoms): 522 to 1,186 s each on 16 vCPUs (AMD EPYC, Intel Xeon)."]}